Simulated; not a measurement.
{"formula": "K4Nb6O17", "space_group": "Pnma", "property": "relaxed structure and ground state", "method": {"name": "rVV10", "program": "VASP 6.6.1", "in_general": "The crystal is relaxed with density functional theory in VASP, a plane-wave PAW code, using rVV10, a nonlocal van der Waals functional, with spin. DFT starts from a learned potential's guess (PET-MAD or PET-OMat) where that lies near the starting structure, and from the starting structure too where the guess goes far. A few collinear magnetic orders are tried wherever a moment survives, and the relaxation keeps the starting symmetry unless such an order lowers it. All this is at 0 K, for perfectly ordered crystals, without zero-point energy, spin–orbit coupling or a Hubbard U. VASP gives the energies, forces and stresses, and our own optimiser moves the atoms and the cell, with the stress corrected for the finite cutoff."}, "values": {"volume_Å3_per_atom": 15.81, "density_g_per_cm3": 3.83, "formation_energy_eV_per_atom": -2.767, "band_gap_eV": 2.78, "least_direct_gap_eV": 2.78, "magnetic_order": "none"}, "structure": {"cell": {"a": 33.021, "b": 7.899, "c": 6.548}, "sites": [["K", "4c", 0.0203, 0.25, 0.219], ["K", "4c", 0.0848, 0.25, 0.6673], ["K", "4c", 0.2172, 0.25, 0.3467], ["K", "4c", 0.28, 0.25, 0.8443], ["Nb", "4c", 0.4057, 0.25, 0.3586], ["Nb", "4c", 0.453, 0.25, 0.8163], ["Nb", "8d", 0.1257, 0.0068, 0.2357], ["Nb", "8d", 0.1758, 0.0018, 0.7916], ["O", "4c", 0.0059, 0.25, 0.6254], ["O", "4c", 0.1197, 0.25, 0.2115], ["O", "4c", 0.1709, 0.25, 0.7754], ["O", "4c", 0.3421, 0.25, 0.2818], ["O", "4c", 0.3804, 0.25, 0.697], ["O", "4c", 0.4306, 0.25, 0.1071], ["O", "4c", 0.456, 0.25, 0.5122], ["O", "8d", 0.0671, 0.5116, 0.3085], ["O", "8d", 0.1081, 0.5115, 0.9104], ["O", "8d", 0.1491, 0.0046, 0.4965], ["O", "8d", 0.18, 0.5029, 0.091], ["O", "8d", 0.2271, 0.5259, 0.7067]], "relaxed_in": "rVV10", "starting_structure": "a measured one from the Crystallography Open Database", "before_relaxation": {"space_group": "Pna2_1", "cell": {"a": 33.21, "b": 6.46, "c": 7.83}, "sites": [["K", "4a", 0.0214, 0.2052, 0], ["K", "4a", 0.0819, 0.6661, 0.0043], ["K", "4a", 0.2177, 0.3547, 0.0033], ["K", "4a", 0.2209, 0.3489, 0.5058], ["Nb", "4a", 0.0499, 0.3198, 0.4928], ["Nb", "4a", 0.0954, 0.8631, 0.4925], ["Nb", "4a", 0.1252, 0.2442, 0.7553], ["Nb", "4a", 0.1272, 0.2325, 0.2395], ["Nb", "4a", 0.1741, 0.7941, 0.2464], ["Nb", "4a", 0.1741, 0.7983, 0.7542], ["O", "4a", 0.004, 0.6252, 0.9784], ["O", "4a", 0.0426, 0.017, 0.5188], ["O", "4a", 0.0683, 0.29, 0.24], ["O", "4a", 0.068, 0.3289, 0.7314], ["O", "4a", 0.0737, 0.6126, 0.4762], ["O", "4a", 0.1026, 0.9271, 0.2657], ["O", "4a", 0.1099, 0.9082, 0.7353], ["O", "4a", 0.1169, 0.2186, 0.9975], ["O", "4a", 0.1209, 0.1888, 0.4943], ["O", "4a", 0.1445, 0.5024, 0.7411], ["O", "4a", 0.1536, 0.4838, 0.2353], ["O", "4a", 0.1561, 0.777, 0.5152], ["O", "4a", 0.1676, 0.7673, 0.0042], ["O", "4a", 0.1783, 0.0952, 0.7489], ["O", "4a", 0.1902, 0.0843, 0.2451], ["O", "4a", 0.2219, 0.7217, 0.7111], ["O", "4a", 0.2279, 0.7214, 0.268]]}}, "measured": ["The calculation began from the structure of COD 1001842 (Gasperin and Bihan, Journal of Solid State Chemistry, 1982, doi:10.1016/0022-4596(82)90251-1)."], "notes_on_the_results": {"notes": ["Relaxed K₄Nb₆O₁₇: space group Pnma, 108 atoms in the primitive cell, 15.81 Å³ per atom, 3.83 g/cm³", "The crystal began in space group Pna2_1 with 108 atoms in the primitive cell, and ended within 0.03 Å of this higher symmetry.", "Neighbours: K1 has 5 O (4 at 2.61 to 2.70 and 1 at 3.17 Å) [1 more O at 3.28 Å]. K2 has 9 O at 2.62 to 3.20 Å [1 more O at 3.75 Å]. K3 has 9 O at 2.71 to 3.23 Å [1 more O at 3.34 Å]. K4 has 11 O at 2.88 to 3.63 Å [3 more O at 4.18 to 4.22 Å]. Nb1 and Nb3 have 6 O at 1.84 to 2.37 Å [NbO₆ octahedron, uneven bonds, angles 76 to 105°]. Nb2 has 6 O (5 at 1.79 to 2.04 and 1 at 2.52 Å) [NbO₆ octahedron, uneven bonds, angles 71 to 109°]. Nb4 has 6 O at 1.80 to 2.37 Å [NbO₆ octahedron, uneven bonds, angles 72 to 104°]. O1 has 1 Nb at 1.79 Å and 2 K at 2.62 and 2.70 Å. O2 has 2 Nb at 1.94 Å (165° apart) and 3 K (1 at 3.20, 1 at 3.28 and 1 at 3.34 Å). O3 has 2 Nb at 1.97 Å (169° apart) and 2 K at 2.93 and 3.20 Å. O4 has 3 Nb (2 at 2.08 and 1 at 2.16 Å). O5 has 4 Nb (2 at 2.05, 1 at 2.37 and 1 at 2.52 Å, the nearest two 162° apart) and 1 K at 3.45 Å. O6 has 2 Nb at 1.84 and 2.04 Å (175° apart) and 1 K at 3.17 Å. O7 has 2 Nb at 1.94 and 1.99 Å (118° apart) and 1 K at 2.61 Å. O8 has 2 Nb at 2.00 Å (113° apart) and 2 K at 2.65 and 3.18 Å. O9 has 3 Nb (1 at 1.97, 1 at 2.21 and 1 at 2.37 Å) and 1 K at 2.72 Å. O10 has 2 Nb at 1.87 and 2.12 Å (180° apart) and 3 K (1 at 3.08, 1 at 3.13 and 1 at 3.24 Å). O11 has 2 Nb at 1.97 and 2.03 Å (114° apart) and 2 K at 2.88 Å. O12 has 1 Nb at 1.80 Å and 4 K at 2.71 to 3.23 Å. The shortest Nb–Nb distance is 3.34 Å, K–K 3.63 Å and K–Nb 3.65 Å.", "DFT ends in this structure both from the starting structure and from a learned potential's guess.", "Formation energy: −2.767 eV per atom, from bcc K (space group Im-3m), bcc Nb (space group Im-3m) and O₂ molecules.", "Magnetism: no moments survive from a start with parallel spins.", "Band gap (rVV10): 2.78 eV, direct, at Γ. The valence bands are as high at a point near k = (0, 0, 0.18), to within 0.01 eV. Here k is in the reciprocal axes of the conventional cell."]}, "run_times": {"this_calculation": ["The learned potential PET-MAD, first guess at the structure, which DFT may not use (108 atoms): 39 s on 4 vCPUs (AMD EPYC).", "VASP, rVV10 single point, 2 runs (108 atoms, 9 k-points, spin-polarised, light settings): 2.4 to 2.9 h each on 32 vCPUs.", "The learned potential PET-OMat, finite-difference Hessian to precondition DFT's relaxation, 3 runs (108 atoms): 36 to 53 s each on 4 vCPUs, summing to 2.1 min.", "VASP, rVV10 relaxation, 3 runs (108 atoms): from 6.7 h (18 k-points, 3 steps) to 8.9 h (6 k-points, 14 steps) on 32 vCPUs (AMD EPYC), summing to 24 h.", "VASP, rVV10 single point with band energies (108 atoms, 12 k-points, bands at 52 k-points): 9.5 h on 32 vCPUs (AMD EPYC).", "Together these used 1241 vCPU-hours."]}}